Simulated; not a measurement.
{"formula": "Si", "space_group": "Fd-3m", "property": "point defect", "of": {"defect": "N on Si's site"}, "method": {"name": "r²SCAN supercell at one k-point, searched from several starting structures in PBEsol, corrected for its size, and set against HSE06's band edges, with the energies of the states that are stable or nearly so from a larger supercell of 128 atoms", "program": "VASP 6.6.1, with our DFT code for the band edges and the permittivity, and pydefect 0.10.1 for the correction", "known_error": "Twenty donors' levels were 0.15 eV from measured ones on average, but the seven deeper than 0.1 eV were 0.4 off and the worst 1.4; formation energies were 0.5 eV off for Schottky and Frenkel pairs, nearly all in halides, and a like calculation of neutral oxygen vacancies was 0.8 eV off; those tests had no larger supercell."}, "notes": ["Charges from +1 to −1 were calculated, in a supercell of 54 atoms whose images lie 11.5 Å apart. There, at one mean-value k-point, away from Γ, VASP relaxed ten defect structures with PBEsol, and then, with r²SCAN, the best at each charge that the defect held. A relaxation stops, often at its first step in the second functional, once it is predicted to gain under 4 meV more in the first or 8 meV in the second, and that gain is counted. One that runs out of steps may have up to 50 meV left. The size correction (after Kumagai and Oba) uses a static permittivity of 11.7.", "N₂ is taken as no richer than at 1000 K and 1 bar, and all else is at 0 K.", "Only the nearest neighbours are listed, so longer bonds may be left out."], "caution": "Some of these results are doubtful; see the notes after them.", "values": {"host_band_gap_eV": 1.15, "stable_charges": [0, -1], "further_charges_may_be_stable": true, "transition_levels": [{"charges": "0/-1", "above_valence_band_eV": 0.93, "below_conduction_band_eV": 0.22}], "formation_energy_with_fermi_level_at_valence_band_top_eV": {"0": 3.7, "-1": 4.63}, "formation_energy_with_fermi_level_in_mid_gap_eV": 3.7, "growth_for_these_energies": {"favours_the_defect": "most", "chemical_potentials_from_elements_at_0_K_eV": {"N": -2.25, "Si": 0.0}, "in_equilibrium_with": ["solid Si₃N₄ from the Materials Project"]}, "unpaired_electrons": {"0": 1, "-1": 0}}, "structure": {"origin_choice": 2, "cell": {"a": 5.444}, "sites": [["Si", "8a", 0.125, 0.125, 0.125]], "relaxed_in": "r²SCAN", "starting_structure": "a measured one from the Crystallography Open Database"}, "ground_state": {"method": "r²SCAN", "program": "our DFT code", "energy_above_hull_meV_per_atom": 0, "magnetic_order": "none"}, "notes_on_the_results": {"notes": ["Aligned by the mean electrostatic potential, HSE06's valence-band top lies 0.27 eV below r²SCAN's, and its conduction-band bottom 0.09 eV above r²SCAN's, whose gap is 0.79 eV with the supercell's settings. Unless it is said below, a deep level stays put while those edges move, so its depth changes by that edge's shift.", "With r²SCAN, VASP also relaxed the states that are stable or nearly so in a larger supercell, of 128 atoms whose images lie 15.4 Å apart, and corrected them likewise. That changed their energies by −0.28 eV at +1, −0.17 eV at 0 and −0.14 eV at −1. The results include those changes, while the structures, the relaxation that follows a capture and any other state's energy are the first cell's. Counting from the valence-band top, the first cell alone gave (+1/0) at 0.19 eV; (0/−1) at 0.91 eV. Not all of that is settled. A still larger cell might move (+1/0) and the formation energy by up to as much again, either way.", "It isn't clear whether one of its orbitals shifts with a band edge from r²SCAN to HSE06, which leaves its donor level (between 0.84 and 1.15 eV below the conduction-band bottom) unsettled.", "At a charge of +1, it has 4 Si at 2.06 Å, where Si had 4 Si at 2.36 Å. At a charge of 0, with one unpaired electron and 55% of the atoms' spin on one Si, it has 3 Si at 1.88 Å, where Si had 4 Si at 2.36 Å, and lies 0.5 Å off the site. At a charge of −1, it has 3 Si at 1.86 Å, where Si had 4 Si at 2.36 Å, and lies 0.6 Å off the site.", "At a charge of +1 the defect can capture an electron from the conduction-band bottom, which frees 0.84 eV. Its luminescence isn't settled, since its level (+1/0) turns on whether one of its orbitals moves with a band edge, which is in doubt, so these numbers are only for information. The atoms then move, by 4.0 amu^½ Å in mass-weighted distance, and give 0.29 eV to phonons, so the emission peaks at 0.55 eV. By the forces that set off that motion, the phonons' mean energy is 20 meV, and so the Huang–Rhys factor is 15. That makes the band 0.18 eV wide at half its height in the cold, and 0.30 eV at 300 K. The two states' parabolas cross 0.26 eV up, which is the classical barrier to capture without light. Any error in HSE06's gap passes into these energies.", "The energy at a charge of +1 turns on whether one of its orbitals shifts with a band edge from r²SCAN to HSE06, so neither that nor its levels are settled. Whether a charge more positive than 0 is stable isn't known, since that turns on an energy that this method can't give.", "These numbers aren't settled, and are only for information. With the Fermi level at the valence-band top, the formation energy came out at 3.40 eV at a charge of +1. Counted from the valence-band top, the runs put the level (+1/0) at 0.31 eV.", "The remaining notes are on the crystal's structure and ground state.", "At its size, the gap in r²SCAN is typically 20 to 40% too narrow, by our tests, and can be under half the real one."]}, "run_times": {"this_property": ["Our DFT code, r²SCAN single point (2 atoms, 6×6×6 k-mesh): 5 s on 4 vCPUs (Intel Xeon).", "Our DFT code, HSE06 single point with band energies (2 atoms, 7×7×7 k-mesh, bands at 3 k-points): 4 s on 16 vCPUs (Intel Xeon).", "Our DFT code, r²SCAN single point with band energies (2 atoms, 432 k-points, bands at 4 k-points): 5 s on 4 vCPUs (Intel Xeon).", "Our DFT code, r²SCAN DFPT Γ-point phonons, permittivity and Born charges with their ground state (2 atoms, 7×7×7 k-mesh, 12×12×12 k-mesh for the density and further k-points of its own for the field's response): 14 s on 4 vCPUs (Intel Xeon).", "pydefect, finite-size charge corrections, 12 runs: 2 to 3 s each on 4 vCPUs (AMD EPYC), summing to 28 s.", "Its runs, timed or not, include those on the perfect crystal, and any on an element, but not those behind its hull of competing phases."]}}